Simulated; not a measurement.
{"formula": "Fe2RhSe4", "space_group": "C2/m", "property": "plasma frequency and Fermi velocity", "method": {"name": "r²SCAN+rVV10", "program": "The DFT code and BoltzTraP2 26.3.1", "known_error": "In our tests on 28 metals, its plasma frequencies missed the measured ones by 13% in the median and were mostly too high, most of all in the magnets Fe and FeSn, at 1.7 and 2.6 times the measured."}, "notes": ["BoltzTraP2 interpolated the bands from 2993 irreducible k-points. The sums over the Fermi surface are at 300 K, without spin–orbit coupling. The plasma frequency is Drude's, unscreened. All electrons are taken to have one mean free path λ, which isn't calculated. Correlations that make electrons heavier are left out.", "These are the figures of the magnetic order that is given, and can change much with that order.", "The remaining notes are on the crystal's structure and ground state.", "Without a U, r²SCAN+rVV10 can turn an insulating sulfide or selenide with moments into a metal, as r²SCAN did GaV₄S₈ in our tests, though most such metals had no gap in HSE06 either.", "r²SCAN+rVV10 can give a metal moments that are too large, or that the real one lacks, and can choose the wrong order."], "caution": "The crystal's structure or ground state is in some doubt; see the notes after the results.", "values": {"plasma_frequency_eV": 1.5, "rms_fermi_velocity_1e5_m_per_s": 2.04, "resistivity_times_mean_free_path_1e-16_ohm_m2": 48.7, "lowest_plasma_frequency_eV": 1.19, "highest_plasma_frequency_eV": 1.66, "resistivity_times_mean_free_path_along_best_axis_1e-16_ohm_m2": 38.2, "resistivity_times_mean_free_path_along_worst_axis_1e-16_ohm_m2": 74.4}, "structure": {"cell": {"a": 12.77, "b": 3.413, "c": 6.235, "beta": 89.66}, "sites": [["Fe", "4i", 0.2076, 0, 0.1423], ["Rh", "2a", 0, 0, 0], ["Se", "4i", 0.1641, 0, 0.7634], ["Se", "4i", 0.4278, 0, 0.74]], "relaxed_in": "r²SCAN+rVV10", "starting_structure": "a calculated one from the Alexandria database"}, "ground_state": {"method": "r²SCAN+rVV10", "program": "dft", "energy_above_hull_meV_per_atom": 99, "magnetic_order": "antiferromagnetic"}, "notes_on_the_results": {"notes": ["The plasma frequency is 1.66 eV along a, 1.61 along b and 1.19 along c, with a root mean square of 1.50. On their own k-mesh, these sums have 0.40 states per eV and atom at the Fermi level.", "The resistivity times λ is 38.2 × 10⁻¹⁶ Ω m² along a, 45.4 along b and 74.4 along c, with a harmonic mean of 48.7.", "The remaining notes are on the crystal's structure and ground state.", "In its magnetic order, a distortion strains the crystal by up to 1.0% and shifts atoms by up to 0.09 Å, which is averaged out in the structure that is given."]}, "run_times": {"this_property": ["r²SCAN+rVV10 single point with band energies, 13 runs (14 atoms, 336 k-points, spin-polarised): from 67 s to 3.7 min (both of those: bands at 499 k-points) on 16 vCPUs, summing to 24 min.", "BoltzTraP2, band interpolation and Boltzmann transport, 4 runs (14 atoms, 12 bands): from 4 s (141 irreducible k-points) to 65 s (2,993 irreducible k-points) on 4 vCPUs (AMD EPYC), summing to 83 s.", "Together these used 6.5 vCPU-hours."]}}